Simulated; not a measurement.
{"compound": "Zn(C14H24N)(Et)", "formula": "C16H29NZn", "g_per_mol": 300.8, "ligands_with_charges_guessed_from_their_bond_lengths": {"C14H24N": "Cc1c(C)c(C)[c-](CCCN(C)C)c1C, bound by 2 C and 1 N", "Et": "C[CH2-], bound by 1 C"}, "crystal": "The start is a measured structure (at 150 K, Chilleck et al., 2014, doi:10.1021/om401076g; COD 4082326). As it's used here, it's in Pna2_1 and is made of molecules, with 4 C16H29NZn in a primitive cell.", "method": "Plane-wave PAW DFT in VASP 6.6.1, at 520 eV, without spin–orbit coupling. rev-vdW-DF2 relaxed the crystal, with its cell and in its starting symmetry unless a mode at Γ proved clearly unstable, and the free molecule. r²SCAN-D4, r²SCAN+rVV10 and, in all but the dearest crystals, PBE0-D4 are single points on those structures. The compound is taken to stay this crystal and to evaporate whole: melting, other crystal forms, the loss of a ligand and decomposition weren't calculated, so a value doesn't show that it can be sublimed. Each molecule is in a cube that keeps it over 9 Å from its images, with a dipole correction. The crystal's k-mesh is 2×2×2 for its energies, in a primitive cell of 10.5×12.2×12.5 Å, and repeats over at least 10.5 Å for its relaxation. PBE0's exact exchange is cut off at 7 Å in both phases. No larger or smaller molecule was tried in the vapour. Its vibrations weren't calculated, so it has no vapour pressure, and the crystal's stability is untested.", "known_errors": ["In a check against measurements, rev-vdW-DF2 met our marks for enthalpies and temperatures, but missed our mark for changes between like compounds. They're mostly halides, carbonyls, cyclopentadienyls and β-diketonates, with no amide or alkoxide. Some vibrations, single points and gases' shapes were redone after its first scores.", "On 69 measured crystals the enthalpy's mean error was 13% in rev-vdW-DF2, 13% in r²SCAN-D4, 19% in r²SCAN+rVV10 and 11% in PBE0-D4, with biases of +8%, +3%, +17% and +3%. Part of that is the measurements', as two of one compound differ by 13% on average, in the 39 that have several. In rev-vdW-DF2 the change between 92 like pairs was off by 14 kJ/mol (81% of its mean size), with the right sign in 40 of the 53 changes of 10 kJ/mol or more.", "On 29, the kelvins at which a measured pressure is reached were off by 8%, 12%, 8% and 12%, in that order of methods, and the pressures by a mean 1.0, 1.6, 1.0 and 1.7 powers of ten. For the 16 metal-organics, hypothetical packings included, log10 of the calculated pressure over the measured one averaged +1.2, +1.9, +0.1 and +2.4, and 9 M(acac)3's entropies of sublimation were 12 to 20% too high, which r²SCAN+rVV10's high enthalpies offset.", "Hypothetical packings were off by 24% in 25 enthalpies and 15% in 6 temperatures, in rev-vdW-DF2. The worst temperature, ZrBr4's, was off by -44%.", "A second DFT program, our DFT code, repeated 44 early crystals' static energies on the same structures. It differed by a mean 1.5% in r²SCAN+rVV10, but was always lower in rev-vdW-DF2: by 4 to 7% for compounds with carbon, and by up to 18% for halides.", "In small crystals, 680 eV (six tested) or finer grids (five) moved the static energies by 0.6% at most. Another 3 Å on the least vacuum and the mesh's least repeat (eleven) moved them by up to 0.3%, or 2% in SbI3. A larger cell for the vibrations moved six crystals' entropies by up to 1.6%, and their lowest optical modes by up to 7%, but in 39 whose first cell had forces of over 0.04 eV/Å it moved the entropy by up to 6%, and in 17 of those a low mode by 10 to 58%. ", "For a random 30 early molecules of over 35 atoms, a longer search of the gas's shapes, from another seed, gained at most 0.6 kJ/mol (0.3% of the static energy). "], "spin": {"net_unpaired_electrons": "0", "about": "No other spin of the crystal's own molecule was calculated."}, "sublimation": [{"change": "Zn(C14H24N)(Et), crystal → Zn(C14H24N)(Et), gas", "static_energy_kJ_per_mol": {"rev-vdW-DF2": 120.4, "r²SCAN-D4": 109.2, "r²SCAN+rVV10": 124.0, "PBE0-D4": 102.3, "range": "21.7 kJ/mol, 19% of their mean size"}, "enthalpy_at_298_K_kJ_per_mol_guessed_as_2RT_less": {"rev-vdW-DF2": 115.4, "r²SCAN-D4": 104.2, "r²SCAN+rVV10": 119.0, "PBE0-D4": 97.4, "range": "21.6 kJ/mol, 20% of their mean size"}}], "parts_of_the_first_static_energy_kJ_per_mol": {"parting_the_rigid_molecules_in_rev-vdW-DF2": 126.5, "their_relaxing_in_the_gas_in_rev-vdW-DF2": -6.2, "the_D4_term_of_r²SCAN-D4": 66.7, "the_D4_term_of_PBE0-D4": 105.0}, "in_rev-vdW-DF2": {"mean_bonds_Å": {"measured": {"Zn–C": 2.143, "Zn–N": 2.192}, "relaxed_crystal": {"Zn–C": 2.137, "Zn–N": 2.213}, "gas": {"Zn–C": 2.11, "Zn–N": 2.348}}, "crystal": {"density_g_per_cm3": 1.251, "short_contacts_between_molecules_Å": {"C···H": 2.58, "H···H": 2.15, "C···C": 3.5}, "space_group": "Pna2_1", "hall_symbol": "P 2c -2n", "cell_Å_and_degrees": [12.156, 10.475, 12.544, 90.0, 90.0, 90.0], "fractional_sites": "Zn 0.3459 0.0078 0.6504; N 0.5034 0.0330 0.5643; C 0.1165 0.0609 0.6718; C 0.1721 0.1292 0.7533; C 0.1700 0.0845 0.5735; C 0.0243 0.9676 0.6865; C 0.1467 0.1223 0.8701; C 0.1311 0.0377 0.4670; C 0.2847 0.7344 0.6663; C 0.3366 0.2894 0.7615; C 0.4052 0.1849 0.4390; C 0.3175 0.2501 0.5086; C 0.5928 0.0325 0.6438; C 0.5135 0.9192 0.4958; C 0.5104 0.1516 0.4994; C 0.3380 0.8445 0.7281; C 0.2623 0.1953 0.7069; C 0.2610 0.1700 0.5927; H 0.0528 0.8673 0.6807; H 0.9597 0.9791 0.6253; H 0.9845 0.9780 0.7648; H 0.0585 0.1385 0.8863; H 0.1929 0.1948 0.9154; H 0.1673 0.0282 0.9052; H 0.1798 0.0780 0.4010; H 0.0443 0.0646 0.4526; H 0.1346 0.9327 0.4598; H 0.2019 0.7599 0.6372; H 0.2758 0.6473 0.7155; H 0.3336 0.7070 0.5959; H 0.3017 0.3870 0.7621; H 0.4179 0.2961 0.7229; H 0.3512 0.2629 0.8453; H 0.3706 0.0994 0.3997; H 0.4281 0.2508 0.3738; H 0.3564 0.3336 0.5474; H 0.2540 0.2898 0.4549; H 0.5875 0.1190 0.6937; H 0.6744 0.0317 0.6042; H 0.5859 0.9469 0.6942; H 0.5934 0.9196 0.4530; H 0.5081 0.8324 0.5451; H 0.4466 0.9168 0.4366; H 0.5313 0.2303 0.5543; H 0.5804 0.1416 0.4433; H 0.4208 0.8157 0.7553; H 0.2897 0.8643 0.8009"}, "gas": {"Zn(C14H24N)(Et)": {"search": "The learned potential OrbMol-v2 relaxed 40 shaken starts, with any groups turned, and no other isomer tried. DFT relaxed the shape that it has in the crystal's start, and the potential's lowest. They ended within 0.3 kJ/mol.", "ligand_atoms_at_bonding_distance": "Zn has 3 C and 1 N", "dipole_D": 4.24, "structure_Å": "Zn -0.306 -0.605 0.034; N 1.414 -1.910 -0.889; C -1.422 1.897 0.511; C -0.632 1.495 1.616; C -0.656 1.746 -0.673; C -2.852 2.345 0.540; C -1.050 1.479 3.056; C -1.104 2.124 -2.053; C -2.838 -1.443 1.323; C 1.862 0.846 1.989; C 2.189 0.157 -2.118; C 1.878 1.346 -1.191; C 1.842 -2.851 0.153; C 0.778 -2.649 -1.989; C 2.569 -1.127 -1.381; C -1.816 -1.847 0.252; C 0.650 1.087 1.135; C 0.651 1.265 -0.313; H -3.471 1.792 -0.188; H -2.953 3.416 0.288; H -3.305 2.203 1.532; H -0.774 2.414 3.577; H -0.573 0.654 3.609; H -2.139 1.359 3.166; H -0.425 1.736 -2.828; H -1.147 3.222 -2.179; H -2.114 1.743 -2.280; H -3.663 -2.174 1.407; H -3.289 -0.463 1.102; H -2.372 -1.360 2.318; H 2.341 1.797 2.290; H 2.631 0.254 1.468; H 1.610 0.309 2.917; H 1.337 -0.028 -2.796; H 3.038 0.434 -2.767; H 2.765 1.517 -0.554; H 1.792 2.250 -1.822; H 2.606 -3.561 -0.227; H 0.975 -3.425 0.509; H 2.267 -2.295 1.002; H -0.090 -3.202 -1.606; H 0.428 -1.953 -2.764; H 1.490 -3.365 -2.452; H 3.188 -0.866 -0.506; H 3.195 -1.780 -2.029; H -2.318 -1.947 -0.727; H -1.411 -2.848 0.484"}}}, "notes_on_the_results": {"doubts": ["In the gas Zn–N is over 6% from the crystal's length, so the molecule's own bonding changes as it leaves."]}, "run_times": ["r²SCAN single point on a molecule, to choose its spin, in VASP (47 atoms): 50 s on 16 vCPUs (AMD EPYC).", "rev-vdW-DF2 relaxation of a crystal and its cell in VASP (188 atoms): 1,072 s on 16 vCPUs (AMD EPYC).", "single points on a crystal, up to r²SCAN+rVV10, in VASP (188 atoms): 1,059 s on 16 vCPUs (AMD EPYC).", "single points on a crystal, up to PBE0, in VASP (188 atoms): 4,492 s on 32 vCPUs (AMD EPYC).", "rev-vdW-DF2 single point on a molecule in its crystal's shape, in VASP (47 atoms): 125 s on 16 vCPUs (AMD EPYC).", "a search of a molecule's shapes, with the learned potential OrbMol-v2 (47 atoms): 161 s on 8 vCPUs (Intel Xeon).", "rev-vdW-DF2 relaxation of a molecule in VASP, 2 runs (47 atoms): 703 to 821 s each on 16 vCPUs (AMD EPYC).", "single points on a molecule, up to r²SCAN+rVV10, in VASP (47 atoms): 466 s on 16 vCPUs (Intel Xeon).", "single points on a molecule, up to PBE0, in VASP (47 atoms): 326 s on 16 vCPUs (AMD EPYC)."]}